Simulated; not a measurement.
{"formula": "TaNb5W4", "space_group": "P4/mmm", "property": "plasma frequency and Fermi velocity", "method": {"name": "r²SCAN", "program": "The DFT code and BoltzTraP2 26.3.1", "known_error": "In our tests on 28 metals, its plasma frequencies missed the measured ones by 13% in the median and were mostly too high, most of all in the magnets Fe and FeSn, at 1.7 and 2.6 times the measured."}, "notes": ["BoltzTraP2 interpolated the bands from 1965 irreducible k-points. The sums over the Fermi surface are at 300 K, without spin–orbit coupling. The plasma frequency is Drude's, unscreened. All electrons are taken to have one mean free path λ, which isn't calculated. Correlations that make electrons heavier are left out."], "values": {"plasma_frequency_eV": 7.04, "rms_fermi_velocity_1e5_m_per_s": 6.18, "resistivity_times_mean_free_path_1e-16_ohm_m2": 6.84, "lowest_plasma_frequency_eV": 5.85, "highest_plasma_frequency_eV": 7.56, "resistivity_times_mean_free_path_along_best_axis_1e-16_ohm_m2": 5.89, "resistivity_times_mean_free_path_along_worst_axis_1e-16_ohm_m2": 10.1}, "structure": {"cell": {"a": 3.238, "c": 16.256}, "sites": [["Ta", "1a", 0, 0, 0], ["Nb", "1d", 0.5, 0.5, 0.5], ["Nb", "2h", 0.5, 0.5, 0.1054], ["Nb", "2h", 0.5, 0.5, 0.3023], ["W", "2g", 0, 0, 0.202], ["W", "2g", 0, 0, 0.4009]], "relaxed_in": "r²SCAN", "starting_structure": "a calculated one from the Alexandria database"}, "ground_state": {"method": "r²SCAN", "program": "dft", "energy_above_hull_meV_per_atom": 35, "magnetic_order": "none"}, "notes_on_the_results": {"notes": ["The plasma frequency is 7.56 eV in the ab plane and 5.85 along c, with a root mean square of 7.04. On their own k-mesh, these sums have 0.84 states per eV and atom at the Fermi level.", "The resistivity times λ is 5.89 × 10⁻¹⁶ Ω m² in the ab plane and 10.1 along c, with a harmonic mean of 6.84."]}, "run_times": {"this_property": ["r²SCAN single point with band energies (10 atoms, 288 k-points, bands at 56 k-points): 18 s on 4 vCPUs (AMD EPYC).", "r²SCAN single point with band energies, 9 runs (10 atoms, 288 k-points): from 9 s (bands at 128 k-points) to 29 s (bands at 983 k-points) on 16 vCPUs (AMD EPYC), summing to 2.6 min.", "BoltzTraP2, band interpolation and Boltzmann transport, 5 runs (10 atoms, 15 bands): from 7 s (56 irreducible k-points) to 35 s (1,965 irreducible k-points) on 4 vCPUs (AMD EPYC), summing to 83 s.", "Together these used 49 vCPU-minutes."]}}